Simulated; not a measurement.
{"formula": "Ba2TmCu3O6", "space_group": "P4/mmm", "property": "orbital make-up of the electronic states", "method": {"name": "r²SCAN+U (U = 3 eV on Cu), with Löwdin's projections of the states", "program": "our DFT code", "known_error": "In our tests on eleven compounds of Cr to Ni, VASP's U, which acts on other orbitals than our DFT code's, gave the d states 1 to 9 points more of the valence edge, in one made the lowest empty state another band's, and moved the d states' centre up by up to 0.4 eV and the anion's p down by up to 0.6 in the five where those were compared, while another choice of orbitals often changes a share by 10 to 60% of itself."}, "notes": ["Our DFT code projects the states on free atoms' orbitals, made orthogonal by Löwdin's method, and our own script averages over energy, so counts and shares are approximate.", "A shell's centre is the mean energy of the middle 80% of its filled states, over all its element's atoms, and its marks are the means around their 10% and 90% points. Its count includes its share of the bonds, so a formally empty shell has one too.", "What a shell has below the lowest energy that is counted, as in the 2s bands of N, O and F, is left out, so its count can be short.", "Energies are from the valence-band top, and states are counted down to −12 eV, or −17 for Ba 5p. A shell may have gaps between its marks, so its centre is a mean and needn't be a level. Weight in a distant band can pull a mark far out, and the centre too.", "The U lowers the filled states of the shell that it acts on and raises the empty ones, so these figures depend on its size.", "The shares of the highest filled and the lowest empty state are means over any states that are degenerate with them. Those within 0.3 eV can differ, since a flatter band nearby can outweigh that state.", "The rest of the states lies in shells that aren't named, such as most elements' outer s, or in no orbital, as between the atoms. Most metals' empty p shells aren't projected on, so their neighbours' counts and shares take in part of that weight.", "The empty d shell of Ba is projected on for the shares, and not for the counts.", "The d shells of Ba and Tm are wide enough to take in part of the neighbours' states, so their weight in the filled states can be too high.", "These states are calculated without spin–orbit coupling, which would split Ba 5p.", "The remaining notes are on the crystal's structure and ground state.", "Tm is calculated as trivalent, with its 4f electrons held in the core, so their moment and levels are left out. Its PAW file is pslibrary's, regenerated with an added f projector that was set by agreement with VASP.", "Tm's empty 4f level may really lie below the conduction band, and narrow the gap.", "In our tests on ten oxides and oxychlorides of divalent Cu, the gap in r²SCAN with a U missed measured ones by 0.4 eV on average, and was from 1.0 too narrow to 0.4 too wide.", "r²SCAN+U can choose the wrong magnetic order, or give one to a crystal that really has none."], "caution": "The crystal's structure or ground state is in some doubt; see the notes after the results.", "structure": {"cell": {"a": 3.834, "c": 11.855}, "sites": [["Ba", "2g", 0, 0, 0.304], ["Tm", "1a", 0, 0, 0], ["Cu", "1d", 0.5, 0.5, 0.5], ["Cu", "2h", 0.5, 0.5, 0.1343], ["O", "2h", 0.5, 0.5, 0.3472], ["O", "4i", 0, 0.5, 0.1171]], "relaxed_in": "r²SCAN+U (U = 3 eV on Cu)", "starting_structure": "a calculated one from the Open Quantum Materials Database"}, "values": {"filled_shells": {"Ba 5p": {"electrons_per_atom": 5.9, "centre_eV": -11.44, "lower_mark_eV": -11.8, "upper_mark_eV": -10.4}, "Tm 5d": {"electrons_per_atom": 1.2, "centre_eV": -3.79, "lower_mark_eV": -6.3, "upper_mark_eV": -1.8}, "Cu 3d": {"electrons_per_atom": 9.4, "centre_eV": -3.47, "lower_mark_eV": -5.6, "upper_mark_eV": -1.3}, "O 2p": {"electrons_per_atom": 5.2, "centre_eV": -2.73, "lower_mark_eV": -5.6, "upper_mark_eV": -0.8}}, "shares_within_0.3_eV_of_the_valence_band_top_percent": {"O 2p": 63, "Cu 3d": 30, "Ba 5d": 3, "the rest": 4}, "shares_within_0.3_eV_of_the_conduction_band_bottom_percent": {"Cu 3d": 66, "O 2p": 19, "Tm 5d": 1, "the rest": 14}, "shares_of_the_highest_filled_state_percent": {"O 2p": 66, "Cu 3d": 28, "Ba 5d": 1, "the rest": 4}, "shares_of_the_lowest_empty_state_percent": {"Cu 3d": 69, "O 2p": 15, "Tm 5d": 1, "the rest": 16}}, "ground_state": {"method": "r²SCAN+U", "program": "our DFT code", "energy_above_hull_meV_per_atom": 0, "magnetic_order_without_4f_moments": "antiferromagnetic"}, "notes_on_the_results": {"notes": ["The highest energy at which Ba 5p holds most of the states is −10.96 eV, and the next band begins 3.60 eV above that.", "The remaining notes are on the crystal's structure and ground state.", "The electrons with a U may settle in several states, and this is the lowest that a search found in this cell."]}, "run_times": {"this_property": ["Our DFT code, r²SCAN+U single point with density of states, 2 runs (24 atoms, 108 k-points, 500-point k-mesh for the density of states, spin-polarised): 45 to 69 s each on 16 vCPUs (AMD EPYC).", "Of these, the runs added for the analysis of the shells (methods run: r²SCAN+U) used 18 vCPU-minutes.", "Of these, the runs added for the analysis of the band edges (methods run: r²SCAN+U) used 12 vCPU-minutes.", "A calculation may also rest on runs that weren't added for it."]}}